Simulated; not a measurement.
{"formula": "Ba2YTaS6", "space_group": "R-3m", "property": "spin–orbit splittings at the band edges", "method": {"name": "r²SCAN with spin–orbit coupling", "program": "dft", "known_error": "In our tests on 11 semiconductors with no atom heavier than tellurium, r²SCAN's split-off energies were typically 5% under the measured ones (in Carrier and Wei, arXiv:cond-mat/0403409), while its gaps are usually too narrow, and its spin splittings have had only one test against measurement (Sakano et al., arXiv:1205.3005)."}, "notes": ["The bands, and so the gap, were made self-consistent with spin–orbit coupling, with no atom moved.", "The crystal has an inversion, which with time reversal keeps every level twofold, so no band's spins are split."], "caution": "The crystal's structure or ground state is in some doubt; see the notes after the results.", "structure": {"cell": {"a": 6.977, "c": 37.166}, "sites": [["Ba", "6c", 0, 0, 0.1338], ["Ba", "6c", 0, 0, 0.2993], ["Y", "6c", 0, 0, 0.4137], ["Ta", "3a", 0, 0, 0], ["Ta", "3b", 0, 0, 0.5], ["S", "18h", 0.1616, 0.8384, 0.0379], ["S", "18h", 0.1665, 0.8335, 0.4616]], "relaxed_in": "r²SCAN+rVV10", "starting_structure": "a calculated one from the Alexandria database"}, "values": {"r²SCAN_gap_without_the_coupling_eV": 0.66, "r²SCAN_gap_with_the_coupling_eV": 0.65, "valence_top_at": "Γ", "conduction_bottom_at": "Γ", "valence_spin_splitting_meV": 0, "valence_spin_splitting_coefficient_α_eV_Å": 0, "conduction_spin_splitting_meV": 0, "conduction_spin_splitting_coefficient_α_eV_Å": 0}, "ground_state": {"method": "r²SCAN+rVV10", "program": "dft", "energy_above_hull_meV_per_atom": 99, "magnetic_order": "none"}, "notes_on_the_results": {"notes": ["Without the coupling, neither edge is a threefold level that lies clear of the other bands, so no split-off energy is given.", "The remaining notes are on the crystal's structure and ground state.", "At its size, the gap in r²SCAN+rVV10 is typically 20 to 40% too narrow, by our tests, and can be under half the real one."]}, "run_times": {"this_property": ["r²SCAN single point, 2 runs (20 atoms): 6 s (25 k-points) and 11 s (81 k-points) on 4 vCPUs (AMD EPYC).", "r²SCAN single point with band energies (20 atoms, 49 k-points, bands at 35 k-points): 17 s on 16 vCPUs (Intel Xeon).", "r²SCAN single point with band energies (20 atoms, 49 k-points, bands at 3 k-points): 9 s on 4 vCPUs (AMD EPYC).", "r²SCAN+SOC single point with band energies (20 atoms, 32 k-points, with a search for the band edges over many further k-points): 22 s on 16 vCPUs (Intel Xeon).", "Together these used 12 vCPU-minutes."]}}